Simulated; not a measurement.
{"formula": "Cu3ScTe3", "space_group": "R-3", "property": "refractive index and optical absorption", "method": {"name": "r²SCAN by independent particles, moved to HSE06's gap, without excitons, local fields, phonons or spin–orbit coupling", "program": "dft", "known_error": "In our tests on 54 crystals with direct gaps over 1.2 eV, it missed the refractive index measured below the gap by 3% on average, while Abbe numbers were about a quarter too high, and absorption near the edge was often only half the measured."}, "notes": ["If p, d or f levels of Te form a band edge, spin–orbit coupling mixes them, which can brighten a weak or forbidden transition, though not one that parity forbids, and can shrink the spread between polarisations.", "The onsets share the error of HSE06's gap. In our tests on 80 compounds of Cu or Ag, HSE06 missed the measured gap by 0.35 eV on average, and was usually too narrow.", "The remaining notes are on the crystal's structure and ground state.", "r²SCAN puts Cu's and Ag's filled d levels too high, so such a compound's gap is typically 0.6 to 1.1 eV too narrow, and can close.", "With spin–orbit coupling a gap in r²SCAN is usually too narrow, so it needn't be nearer the real one than the gap without."], "caution": "Some of these results are doubtful; see the notes after them.", "structure": {"cell": {"a": 7.267, "c": 20.733}, "sites": [["Sc", "6c", 0, 0, 0.1587], ["Cu", "18f", 0.0251, 0.3668, 0.6296], ["Te", "18f", 0.0103, 0.329, 0.4213]], "relaxed_in": "r²SCAN", "starting_structure": "a guess, made by putting other elements into a known structure and scaling its cell"}, "values": {"refractive_index_at_long_wavelengths": 3.54, "electronic_permittivity": 12.5, "refractive_index_at_589_nm": 4.24, "refractive_index_at_589_nm_by_polarisation": {"across c": 4.24, "along c": 4.26}, "birefringence_at_long_wavelengths": 0.209, "birefringence_at_589_nm": 0.019, "abbe_number": null, "onset_of_direct_absorption_at_1_per_μm_eV": 1.43, "onset_above_band_gap_eV": 0.35, "onset_of_direct_absorption_at_10_per_μm_eV": 1.68, "direct_absorption_at_589_nm_per_μm": 27, "efficiency_of_an_ideal_solar_cell_0.5_μm_thick_by_direct_absorption_percent": 23.1}, "ground_state": {"method": "r²SCAN", "program": "dft", "energy_above_hull_meV_per_atom": 48, "magnetic_order": "none"}, "notes_on_the_results": {"notes": ["Every transition is moved up by 0.57 eV, which makes the least direct gap 1.33 eV, as in HSE06. The band gap in HSE06 is 1.09 eV, and without phonons nothing is absorbed between the two.", "The transition across r²SCAN's least direct gap, at Γ, is weak: its Kane energy 2|p|²/m is 0.13 eV, as a mean over polarisations (0.19 across c and 0.00 along c). That is summed over the 2 transitions within about 0.03 eV of the lowest. The first transition at that point whose mean Kane energy is 1 eV or more lies 0.21 eV higher.", "Some polarisation reaches 1 per μm at 1.42 eV, and at 1.55 eV all of them do, a spread of 0.13 eV. By axis, it is first reached at 1.55 eV across c and 1.42 eV along c.", "Up to 8 eV, the mean ε₂, smoothed by 0.1 eV, has peaks of 16 at 2.7 eV, 14 at 3.6 eV and 8.9 at 5.3 eV.", "Light of 589 nm lies above the direct gap, so the index there is the real part of a complex one, which we haven't tested and which can change fast with the wavelength. The mean index doesn't rise from 656 nm to 486, where it is 4.44 and 4.13, so it has no Abbe number.", "Sunlight (AM1.5G) offers 44.5 mA/cm² above the band gap of 1.09 eV, of which a film 500 nm thick on a mirror, with no reflection at its front, absorbs 31.9 by direct transitions. With only the radiative loss of a perfect absorber with that gap, a film's efficiency would be 23.1%.", "Spin–orbit coupling, which is left out, narrows the least direct gap by 0.27 eV, and may move the onsets by as much."]}, "run_times": {"this_property": ["HSE06 single point with band energies (14 atoms, 4×4×4 k-mesh, bands at 1 k-point): 40 s on 16 vCPUs (AMD EPYC).", "HSE06 single point (14 atoms, 4×4×4 k-mesh): 35 s on 16 vCPUs (AMD EPYC).", "r²SCAN single point with independent-particle optics (14 atoms, 100 k-points, 186 bands, k·p interpolation between the k-points): 1.9 min on 4 vCPUs (AMD EPYC).", "r²SCAN single point with independent-particle optics (14 atoms, 100 k-points, 1 k-point for the optics, 31 empty bands): 29 s on 4 vCPUs (AMD EPYC).", "Together these used 30 vCPU-minutes."]}}